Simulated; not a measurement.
{"formula": "Ba7IrAu3", "space_group": "Cm", "property": "electric field gradients and quadrupole couplings", "method": {"name": "r²SCAN", "program": "dft", "known_error": "These runs use's own PAW data, which differ from the ground state's."}, "notes": ["The gradients are for atoms at rest. Vzz is the tensor's principal value of largest size. A coupling is the size of eQVzz/h, for the isotope's tabulated quadrupole moment Q (Stone, IAEA, INDC(NDS)-0833, 2021). A site's number counts its element's sites in the structure's order.", "Spin–orbit coupling is left out, which can move the gradients at and beside Ir and Au. In our tests it moved some heavy elements' by next to nothing, and Bi's in Bi₂Se₃ by over half."], "caution": "Some of these results are doubtful; see the notes after them.", "structure": {"cell": {"a": 9.983, "b": 12.161, "c": 7.985, "beta": 114.37}, "sites": [["Ba", "2a", 0, 0, 0], ["Ba", "2a", 0.1776, 0, 0.6074], ["Ba", "2a", 0.5014, 0, 0.1453], ["Ba", "4b", 0.0863, 0.3416, 0.6613], ["Ba", "4b", 0.2615, 0.2504, 0.2293], ["Ir", "2a", 0.3277, 0, 0.3622], ["Au", "2a", 0.814, 0, 0.5196], ["Au", "4b", 0.4071, 0.2285, 0.9186]], "relaxed_in": "r²SCAN", "starting_structure": "a calculated one from the Alexandria database"}, "values": {"sites": {"Ba1": {"Vzz_1e21_V_per_m2": 6.42, "asymmetry": 0.13, "isotope": "137Ba", "quadrupole_coupling_size_MHz": 36.6, "highest_NQR_line_MHz": 18.4}, "Ba2": {"Vzz_1e21_V_per_m2": -3.72, "asymmetry": 0.14, "isotope": "137Ba", "quadrupole_coupling_size_MHz": 21.2, "highest_NQR_line_MHz": 10.7}, "Ba3": {"Vzz_1e21_V_per_m2": -2.93, "asymmetry": 0.09, "isotope": "137Ba", "quadrupole_coupling_size_MHz": 16.7, "highest_NQR_line_MHz": 8.38}, "Ba4": {"Vzz_1e21_V_per_m2": 12.1, "asymmetry": 0.12, "isotope": "137Ba", "quadrupole_coupling_size_MHz": 68.9, "highest_NQR_line_MHz": 34.5}, "Ba5": {"Vzz_1e21_V_per_m2": 4.77, "asymmetry": 0.33, "isotope": "137Ba", "quadrupole_coupling_size_MHz": 27.2, "highest_NQR_line_MHz": 13.9}, "Ir": {"Vzz_1e21_V_per_m2": 6.51, "asymmetry": 0.99, "isotope": "191Ir", "quadrupole_coupling_size_MHz": 128, "highest_NQR_line_MHz": 73.9}, "Au1": {"Vzz_1e21_V_per_m2": 13.5, "asymmetry": 0.8, "Vzz_axis": "towards a neighbouring Ba", "isotope": "197Au", "quadrupole_coupling_size_MHz": 179, "highest_NQR_line_MHz": 98.4}, "Au2": {"Vzz_1e21_V_per_m2": -10.1, "asymmetry": 0.87, "Vzz_axis": "at 64° to its shortest bond (to Ba)", "isotope": "197Au", "quadrupole_coupling_size_MHz": 134, "highest_NQR_line_MHz": 74.8}}}, "ground_state": {"method": "r²SCAN", "program": "dft", "energy_above_hull_meV_per_atom": 59, "magnetic_order": "none"}, "notes_on_the_results": {"notes": ["By Löwdin's projections in the DFT code, Au1's d orbitals hold 9.75 electrons, and dxy + dx²−y² − (dxz + dyz)/2 − dz² is +0.01, with z along the axis of Vzz; Au2's d orbitals hold 9.71 electrons, and dxy + dx²−y² − (dxz + dyz)/2 − dz² is −0.01, with z along the axis of Vzz. These counts move charge from anions to cations, so they compare only between sites with like neighbours, and to about 0.03 electron. A positive imbalance makes Vzz more positive, but uneven p orbitals, which aren't counted, often outweigh it.", "The gradient at Au1 and Au2 is less sure than the known error says. Those of linear gold(I) were 11 to 38% too small, and those of square-planar gold(III) up to 1.9 mm/s off, most of all where the measured one is near zero.", "The gradient at Ir is less sure than the known error says.", "At Ba1, Ba2, Ba3, Ba4, Ba5 and Ir, a coarser mesh of k-points may change the gradient by up to a quarter, or by 0.04 × 10²¹ V/m² where it is small.", "Where the asymmetry is near 1, Vzz's sign and axis say little."]}, "run_times": {"this_property": ["r²SCAN single point with electric field gradients (11 atoms, 490 k-points): 66 s on 16 vCPUs (Intel Xeon).", "r²SCAN single point with electric field gradients on a coarser k-mesh as a check (11 atoms, 245 k-points): 2.8 min on 4 vCPUs (Intel Xeon).", "r²SCAN single point (11 atoms, 245 k-points): 47 s on 16 vCPUs (AMD EPYC).", "Together these used 41 vCPU-minutes."]}}